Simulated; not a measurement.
{"formula": "Ti4Pd2Zn", "space_group": "R-3m", "property": "magnetic ground state among collinear orders", "method": {"name": "r²SCAN", "program": "dft", "known_error": "On metals with no moment on V to Ni or in an f shell in our tests, it told rightly whether a magnet has a net moment or is an antiferromagnet in 4 of 7, gave moments to 7 of 18 that have no magnetic order, and made weak magnets' moments several times too large. Its competing phases and elements may have used any of our builds. Put on one zero, their energies agreed within 0.13 meV per atom in nine of ten, but about one magnetic run in fifty ended in another state."}, "notes": ["The moments are spins alone, and a site's is that within a sphere whose radius is about 0.4 of its atom's shortest bond.", "A label such as Ti1 counts that element's sites, in the structure's order.", "r²SCAN can give a metal moments that are too large, or that the real one lacks, and can choose the wrong order."], "caution": "Some of these results are doubtful; see the notes after them.", "structure": {"cell": {"a": 4.407, "c": 19.407}, "sites": [["Ti", "6c", 0, 0, 0.1438], ["Ti", "6c", 0, 0, 0.4256], ["Pd", "6c", 0, 0, 0.2836], ["Zn", "3a", 0, 0, 0]], "relaxed_in": "r²SCAN", "starting_structure": "a calculated one from the Alexandria database"}, "values": {"magnetic_order": "antiferromagnetic", "kind_of_order_is_decided_in_this_method": true, "net_moment_μB_per_formula_unit": 0.0, "site_moments_μB": {"Ti1": [0.87, -0.87], "Ti2": [0.18, -0.18]}, "list_of_orders": [{"order": "the ground state's order (spins opposed in none of the Ti1–Ti1 pairs at 2.69 Å, all of the Ti2–Ti2 pairs at 4.39 Å, none at 4.41 Å and all of the Ti1–Ti1 pairs at 5.58 Å)", "energy_meV_per_magnetic_atom": -4.6}, {"order": "parallel spins (0.8 μB on only half of the Ti)", "energy_meV_per_magnetic_atom": 0}, {"order": "spins opposed in 1/6 of the Ti1–Ti1 pairs at 2.69 Å, none of the Ti2–Ti2 pairs at 4.39 Å, none at 4.41 Å and all of the Ti1–Ti1 pairs at 5.58 Å (0.2 to 0.8 μB on only 3/4 of the Ti)", "energy_meV_per_magnetic_atom": 25}, {"order": "spins opposed in all of the Ti1–Ti1 pairs at 2.69 Å, all of the Ti2–Ti2 pairs at 4.39 Å, none at 4.41 Å and all of the Ti1–Ti1 pairs at 5.58 Å (0.7 μB on Ti)", "energy_meV_per_magnetic_atom": 52}]}, "ground_state": {"method": "r²SCAN", "program": "dft", "energy_above_hull_meV_per_atom": 54}, "notes_on_the_results": {"notes": ["By their coarse meshes of k-points, the list's energies can be several meV off.", "Spins are parallel out to 5.17 Å, and opposed in all of the Ti1–Ti1 pairs at 5.58 Å and in none at 6.79 Å. That leaves out the Ti atoms with smaller moments.", "This is the lowest state found from ten collinear starts. The list's distances and energies, per magnetic atom, are from rougher runs with fewer k-points, on the structure relaxed from parallel spins. With the two compared states relaxed and with the full k-points, this state lies 5.2 meV per magnetic atom below parallel spins. The list leaves out further states, from +41 up. The atoms that count as magnetic here are half of the Ti."]}}